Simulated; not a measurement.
{"fragment": "SiH(CH3)3", "formula": "SiC3H10", "face": "Pt(111)", "about": "Part of a network of reactions for the thermal atomic layer deposition of Pt on itself. The slab was cut from the crystal at rev-vdW-DF2's lattice (a = 3.954 Å), and is 6.8 Å thick, with its lowest 50% of atoms held. In rev-vdW-DF2's tests of this slab with Cl, CO and an adatom, a finer k-mesh than the energies' moved an energy of adsorption by up to 0.02 eV (1.5%), a wider cell (where the site was the same) by 0.03 eV (1.7%), and more held layers by 0.04 eV (2.7%), where the percentages are of those energies' mean size.", "method": "Plane-wave PAW DFT. rev-vdW-DF2 made the structures and vibrations, from starts that learned potentials proposed, and r²SCAN+rVV10, optB88-vdW and RPBE are single points on those structures. optB88-vdW is close kin to rev-vdW-DF2, so their agreement shows little, and RPBE has no dispersion, so it binds large fragments too weakly. A star marks what is adsorbed. Each fragment is alone in its cell on a clean face, where a film that grows is crowded and rough. Energies are electronic, with no zero-point energy unless they say so. The slab is Pt76, with its lowest 38 atoms held, in a cell of 1.29 nm² by 25 Å, with a dipole correction. Its k-mesh is 2×2 shifted for structures and 3×3 shifted for energies, which are extrapolated from a Gaussian smearing of 0.2 eV. Each energy had a search for lower electronic states. rev-vdW-DF2's also tested for a magnet, and the other methods have spin only where it found one. Free molecules and solids were relaxed in rev-vdW-DF2 too, in cells and meshes of their own, and each method has one cutoff for them and the slab. Atoms count as bonded within 1.22 times the sum of their covalent radii plus 0.1 Å, and hollows of different stacking aren't told apart. Wavenumbers are with the slab held still, so by the reduced mass the stretch of a bond to one of its atoms is too low, by up to about half where that atom is much the lighter.", "search": "The learned potential PET-MAD relaxed 112 starts, which were made by bringing the free molecule down onto the face, so a form that lies behind a barrier isn't among them. It then tried 64 changes to the lowest. Another learned potential relaxed 144 more starts. DFT relaxed 5 of the proposed structures.", "known_errors": ["Against 9 binding energies of H, O and small molecules on Ru, Rh and Ir, derived from measurements, the mean absolute error was 0.33 eV (29% of the mean size) in rev-vdW-DF2, 0.49 (43%) in r²SCAN+rVV10, 0.33 (29%) in optB88-vdW and 0.29 (25%) in RPBE. In rev-vdW-DF2, all of them were too strong. RPBE's error is mostly that of NH₃ and two alkanes, which it binds too weakly or not at all. In rev-vdW-DF2, 7 differences between them of over 0.2 eV (0.61 on average) were 25% off, and 100% had the right sign. So rev-vdW-DF2 missed our pass mark (0.2 eV and 25%, with differences under 50% off and 85% right in sign). Trends between faces are barely tested. No measured case had a halogen, a precursor or a large ligand, or was on Mo or a compound.", "A random 75 early fragments were searched again, about three times as hard and from another seed. In rev-vdW-DF2 that found a state over 0.1 eV lower (3% of a mean formation energy) in 6 of them, by at most 0.8 eV. The larger ones among them had had about 50 to 65 starts on PET-MAD, where later ones have 112."], "first_starts_that_became_something_else_on_PET-MAD": {"Si(CH3)3* + H*": 36}, "adsorption_energy_eV": {"reaction": "SiH(CH3)3(g) → SiH(CH3)3*", "rev-vdW-DF2": -0.52, "r²SCAN+rVV10": -0.66, "optB88-vdW": -0.63, "RPBE": 0.32, "range": "0.98 eV, 184% of their mean size (0.14 eV without RPBE)", "signs": "differ, but only by RPBE's"}, "formation_energy_eV": {"reaction": "3 CH4(g) + SiH4(g) → SiH(CH3)3* + 3 H2(g)", "rev-vdW-DF2": 0.17, "r²SCAN+rVV10": 0.08, "optB88-vdW": 0.05, "RPBE": 1.31, "range": "1.26 eV, 313% of their mean size (0.12 eV without RPBE)", "signs": "agree"}, "desorption": {"about": "Whole, by detailed balance with an ideal gas, assuming that every collision sticks with no barrier, on 15 sites a nm². It may react sooner. The adsorbate's atoms vibrate harmonically on a rigid slab, with imaginary modes and those under 50 cm⁻¹ raised to that, which understates the entropy of what is loosely bound.", "°C": [200, 300, 400], "rev-vdW-DF2_zero_point_change_on_adsorbing_eV": -0.05, "free_energy_of_adsorption_at_10_Pa_eV": {"rev-vdW-DF2": [0.56, 0.78, 1.0], "r²SCAN+rVV10": [0.42, 0.64, 0.86], "optB88-vdW": [0.45, 0.67, 0.89]}, "log10_rate_constant_per_s": {"rev-vdW-DF2": [9.9, 10.8, 11.4], "r²SCAN+rVV10": [8.4, 9.6, 10.4], "optB88-vdW": [8.7, 9.8, 10.6], "range": [1.5, 1.2, 1.0]}, "unbound_at_this_structure_or_too_weakly_bound_for_a_rate_in": ["RPBE"]}, "in_rev-vdW-DF2": {"bonded": "no bond to the slab", "bonds_to_the_slab_Å": "none, and the nearest contact is 2.34 Å", "own_bonds_Å": {"C1–Si5": 1.88, "Si5–H6": 1.5, "Si5–C7": 1.88, "Si5–C11": 1.88}, "bader_charge_e": 0.05, "bader_charges_e": {"C1": -0.71, "Si5": 2.75, "C7": -0.71, "C11": -0.71}, "work_function_eV": {"clean": 5.95, "with_it": 5.69}, "largest_move_of_a_slab_atom_Å": 0.01, "wavenumbers_cm-1": "22 34 43 61 65 75 159 175 177 200 201 231 587 588 611 660 692 693 814 814 817 854 856 1209 1210 1220 1344 1354 1355 1383 1383 1400 2112 2736 2739 2746 2972 2972 2973 3022 3022 3023", "structure_Å": "C1 0.00 0.00 3.46; H2 0.01 -0.01 2.35; H3 -0.60 0.87 3.77; H4 1.04 0.16 3.79; Si5 -0.70 -1.63 4.08; H6 -0.71 -1.63 5.58; C7 0.36 -3.05 3.46; H8 0.36 -3.03 2.34; H9 -0.03 -4.03 3.77; H10 1.40 -2.97 3.78; C11 -2.46 -1.83 3.46; H12 -2.45 -1.83 2.34; H13 -3.13 -1.01 3.77; H14 -2.92 -2.79 3.76"}, "run_times": ["a search for a fragment's poses with the learned potential PET-MAD (90 atoms): 760 s on 16 vCPUs (Intel Xeon).", "relaxations with a learned potential, and not DFT (90 atoms): 27 s on one shared H100.", "rev-vdW-DF2 relaxation of a slab, 6 runs (76 to 90 atoms): 85 to 405 s each on 16 vCPUs (AMD EPYC, Intel Xeon).", "rev-vdW-DF2 single point on a slab, with a search for lower electronic states, 3 runs (76 to 90 atoms): 26 to 816 s each on 16 vCPUs (AMD EPYC, Intel Xeon).", "r²SCAN+rVV10 single point on a slab, with a search for lower electronic states, 2 runs (76 to 90 atoms): 201 to 835 s each on 16 vCPUs (AMD EPYC, Intel Xeon).", "optB88-vdW single point on a slab, with a search for lower electronic states, 2 runs (76 to 90 atoms): 106 to 181 s each on 16 vCPUs (AMD EPYC, Intel Xeon).", "RPBE single point on a slab, with a search for lower electronic states, 2 runs (76 to 90 atoms): 88 to 94 s each on 16 vCPUs (Intel Xeon).", "rev-vdW-DF2 force constants of an adsorbate by finite differences in the DFT code, 3 runs (90 atoms): 799 to 1,810 s each on 16 vCPUs (AMD EPYC, Intel Xeon)."]}